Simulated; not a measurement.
{"formula": "Tl2Ti(IO3)6", "space_group": "R-3", "property": "elastic stiffness", "method": {"name": "r²SCAN, from the stresses under strains of about 1% with the atoms relaxed, at 0 K", "program": "dft", "known_error": "In our tests of r²SCAN on semiconductors and insulators without moments, the bulk modulus was typically 6% from the measured one (167 crystals), and the shear modulus 4%, mostly too high (57)."}, "notes": ["The constants are the independent ones, in Voigt's notation, with x along a and y in the plane of a and b.", "The first three moduli are a polycrystal's, as Hill's means of Reuss's and Voigt's bounds, and they give the sound speeds and the Debye temperature. The hydrostatic bulk modulus is a single crystal's, in the limit of zero pressure. The minimum conductivity is Cahill's estimate of what vibrations alone would carry in the same solid fully disordered, at high temperature, and isn't the crystal's.", "An elastically stable crystal can still have unstable vibrations.", "The values leave out spin–orbit coupling.", "The remaining notes are on the crystal's structure and ground state.", "The gap in r²SCAN is typically 20 to 30% too narrow, by our tests."], "structure": {"cell": {"a": 11.468, "c": 11.441}, "sites": [["Tl", "6c", 0, 0, 0.3317], ["Ti", "3a", 0, 0, 0], ["I", "18f", 0.019, 0.4035, 0.7765], ["O", "18f", 0.0449, 0.5728, 0.361], ["O", "18f", 0.0571, 0.1542, 0.104], ["O", "18f", 0.0626, 0.5402, 0.1221]], "relaxed_in": "r²SCAN", "starting_structure": "a measured one from the Crystallography Open Database"}, "values": {"bulk_modulus_GPa": 29.8, "shear_modulus_GPa": 20.8, "young_modulus_GPa": 50.7, "poisson_ratio": 0.22, "elastically_stable": true, "elastic_constants_GPa": {"C11": 67.8, "C12": 21.4, "C13": 10.2, "C33": 53.4, "C44": 18.3, "C14": -0.8, "C15": 5.6}, "density_g_per_cm3": 5.76, "hydrostatic_bulk_modulus_GPa": 29.4, "bulk_modulus_bounds_GPa": [29.4, 30.3], "shear_modulus_bounds_GPa": [19.9, 21.8], "universal_anisotropy_index": 0.51, "bulk_over_shear_modulus": 1.43, "young_moduli_along_x_y_z_GPa": [57.1, 57.1, 51.1], "linear_compressibilities_along_x_y_z_per_TPa": [9.48, 9.48, 15.1], "longitudinal_sound_speed_km_per_s": 3.16, "transverse_sound_speed_km_per_s": 1.9, "mean_sound_speed_km_per_s": 2.1, "debye_temperature_K": 248, "minimum_lattice_thermal_conductivity_W_per_m_K": 0.61}, "ground_state": {"method": "r²SCAN", "program": "dft", "energy_above_hull_meV_per_atom": 0, "magnetic_order": "none"}, "run_times": {"this_property": ["r²SCAN relaxation in a fixed cell for the elastic constants, 5 runs (27 atoms, 54 k-points): from 16 s (4 steps) to 57 s (7 steps) on 16 vCPUs (AMD EPYC), summing to 3.7 min."]}}